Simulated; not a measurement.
{"formula": "CaYCuSeS2", "space_group": "Cmcm", "property": "spin–orbit splittings at the band edges", "method": {"name": "r²SCAN with spin–orbit coupling", "program": "dft", "known_error": "In our tests on 11 semiconductors with no atom heavier than tellurium, r²SCAN's split-off energies were typically 5% under the measured ones (in Carrier and Wei, arXiv:cond-mat/0403409), while its gaps are usually too narrow, and its spin splittings have had only one test against measurement (Sakano et al., arXiv:1205.3005)."}, "notes": ["The bands, and so the gap, were made self-consistent with spin–orbit coupling, with no atom moved.", "The crystal has an inversion, which with time reversal keeps every level twofold, so no band's spins are split.", "Coordinates of k are in the reciprocal axes of the conventional cell.", "The remaining notes are on the crystal's structure and ground state.", "r²SCAN puts Cu's and Ag's filled d levels too high, so such a compound's gap is typically 0.6 to 1.1 eV too narrow, and can close."], "structure": {"cell": {"a": 3.881, "b": 12.866, "c": 10.539}, "sites": [["Ca", "4c", 0, 0.2316, 0.25], ["Y", "4a", 0, 0, 0], ["Cu", "4c", 0, 0.5242, 0.25], ["Se", "4c", 0, 0.9058, 0.25], ["S", "8f", 0, 0.3651, 0.5788]], "relaxed_in": "r²SCAN", "starting_structure": "a calculated one from the Open Quantum Materials Database"}, "values": {"r²SCAN_gap_without_the_coupling_eV": 1.46, "r²SCAN_gap_with_the_coupling_eV": 1.43, "valence_top_at": "Γ", "conduction_bottom_at": "zone-boundary point k = (0, 1, 0)", "valence_spin_splitting_meV": 0, "valence_spin_splitting_coefficient_α_eV_Å": 0, "conduction_spin_splitting_meV": 0, "conduction_spin_splitting_coefficient_α_eV_Å": 0}, "ground_state": {"method": "r²SCAN", "program": "dft", "energy_above_hull_meV_per_atom": 11, "magnetic_order": "none"}, "notes_on_the_results": {"notes": ["Without the coupling, neither edge is a threefold level that lies clear of the other bands, so no split-off energy is given."]}, "run_times": {"this_property": ["r²SCAN+SOC single point with band energies (12 atoms, 48 k-points, with a search for the band edges over many further k-points): 15 s on 16 vCPUs (AMD EPYC)."]}}